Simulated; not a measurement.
{"formula": "TiNb2Ir9", "space_group": "P4/mmm", "property": "Bader charges", "method": {"name": "r²SCAN, with Bader's analysis of the density", "program": "our DFT code", "known_error": "In our tests on over 100 crystals, our DFT code's and VASP's mean charges of an element differed by 0.01 e in the median, and by about 0.3 e at most, in perchlorates, where our DFT code's match a calculation with all the electrons."}, "notes": ["A Bader charge is not an oxidation state: in a salt it's usually smaller, and in an alloy it also counts how the atoms share the space.", "Our own script averages the atoms' charges, and gives any maximum of the density on a bond between two like atoms of a non-metal or metalloid to those atoms.", "Electrons between the atoms, as in an electride, count as an atom's unless the density has a maximum there.", "The values leave out spin–orbit coupling."], "values": {"mean_charges_e": {"Ti": 1.65, "Nb": 1.67, "Ir": -0.56}, "mean_basin_volumes_Å3": {"Ti": 8.4, "Nb": 10.9, "Ir": 16.2}}, "structure": {"cell": {"a": 3.883, "c": 11.651}, "sites": [["Ti", "1a", 0, 0, 0], ["Nb", "2g", 0, 0, 0.3304], ["Ir", "1c", 0.5, 0.5, 0], ["Ir", "2e", 0, 0.5, 0.5], ["Ir", "2h", 0.5, 0.5, 0.3328], ["Ir", "4i", 0, 0.5, 0.1654]], "relaxed_in": "r²SCAN", "starting_structure": "a calculated one from the Alexandria database"}, "ground_state": {"method": "r²SCAN", "program": "our DFT code", "energy_above_hull_meV_per_atom": 0, "magnetic_order": "none"}, "run_times": {"this_property": ["Our DFT code, r²SCAN single point with Bader charges (12 atoms, 486 k-points): 34 s on 4 vCPUs (AMD EPYC)."]}}